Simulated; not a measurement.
{"formula": "Na2SeO3", "space_group": "P2_1/c", "property": "elastic stiffness", "method": {"name": "r²SCAN, from the stresses under strains of about 1% with the atoms relaxed, at 0 K", "program": "dft", "known_error": "In our tests of r²SCAN on semiconductors and insulators without moments, the bulk modulus was typically 6% from the measured one (167 crystals), and the shear modulus 4%, mostly too high (57)."}, "notes": ["The constants are the independent ones, in Voigt's notation, with x along a and y in the plane of a and b.", "The first three moduli are a polycrystal's, as Hill's means of Reuss's and Voigt's bounds, and they give the sound speeds and the Debye temperature. The hydrostatic bulk modulus is a single crystal's, in the limit of zero pressure. The minimum conductivity is Cahill's estimate of what vibrations alone would carry in the same solid fully disordered, at high temperature, and isn't the crystal's.", "An elastically stable crystal can still have unstable vibrations.", "The remaining notes are on the crystal's structure and ground state.", "The gap in r²SCAN is typically 20 to 30% too narrow, by our tests."], "structure": {"cell": {"a": 4.865, "b": 9.942, "c": 6.816, "beta": 91.17}, "sites": [["Na", "4e", 0.2395, 0.087, 0.1497], ["Na", "4e", 0.2576, 0.7468, 0.0884], ["Se", "4e", 0.2761, 0.0836, 0.6872], ["O", "4e", 0.2181, 0.21, 0.8526], ["O", "4e", 0.2531, 0.558, 0.3302], ["O", "4e", 0.3779, 0.5995, 0.837]], "relaxed_in": "r²SCAN", "starting_structure": "a measured one from the Crystallography Open Database"}, "values": {"bulk_modulus_GPa": 37.5, "shear_modulus_GPa": 22.6, "young_modulus_GPa": 56.5, "poisson_ratio": 0.25, "elastically_stable": true, "elastic_constants_GPa": {"C11": 65.4, "C12": 26.1, "C13": 24.4, "C22": 81.7, "C23": 21.6, "C33": 56.2, "C44": 23.7, "C55": 21.6, "C66": 27.0, "C15": -6.5, "C25": 0.7, "C35": -7.8, "C46": -1.2}, "density_g_per_cm3": 3.49, "hydrostatic_bulk_modulus_GPa": 36.4, "bulk_modulus_bounds_GPa": [36.4, 38.6], "shear_modulus_bounds_GPa": [22.1, 23.2], "universal_anisotropy_index": 0.32, "bulk_over_shear_modulus": 1.66, "young_moduli_along_x_y_z_GPa": [50.2, 67.2, 43.4], "linear_compressibilities_along_x_y_z_per_TPa": [8.89, 6.01, 12.6], "longitudinal_sound_speed_km_per_s": 4.41, "transverse_sound_speed_km_per_s": 2.55, "mean_sound_speed_km_per_s": 2.83, "debye_temperature_K": 352, "minimum_lattice_thermal_conductivity_W_per_m_K": 0.92}, "measured": ["Measured: density 3.4 g/cm³ (monoclinic)."], "ground_state": {"method": "r²SCAN", "program": "dft", "energy_above_hull_meV_per_atom": 0, "magnetic_order": "none"}, "run_times": {"this_property": ["r²SCAN relaxation in a fixed cell for the elastic constants, 9 runs (24 atoms, 60 k-points): from 12 s (3 steps) to 27 s (6 steps) on 16 vCPUs (AMD EPYC), summing to 2.9 min."]}}